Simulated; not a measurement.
{"formula": "CaMn2AsN", "space_group": "Cmcm", "property": "magnetocrystalline anisotropy and orbital moments", "method": {"name": "r²SCAN with spin–orbit coupling, in the projected form, by second variation, without the spins' canting", "program": "dft", "known_error": "On insulators with first-row d³ or high-spin d⁵ ions in our tests, it missed the measured anisotropy by up to 0.35 meV per magnetic atom. On eight of those in the DFT code, second variation missed by up to 0.13 meV, which was half of that crystal's measured value, and gave the wrong sign for one with a tiny anisotropy. r²SCAN has no unique form for spins that can tilt. On 60 random magnets with small cells, in the DFT code but with older PAW data and coarser k-meshes, the spin–orbit part in its multicollinear form, which we trust less, differed from the projected form's by a median of 21%, and had the other sign for 6."}, "notes": ["The anisotropy is for 0 K, and includes the dipolar energy. We haven't tested the orbital moments against measurements.", "The remaining notes are on the crystal's structure and ground state.", "r²SCAN can choose the wrong magnetic order, or give one to a crystal that really has none."], "caution": "The crystal's structure or ground state is in some doubt; see the notes after the results.", "structure": {"cell": {"a": 3.763, "b": 11.662, "c": 7.257}, "sites": [["Ca", "4c", 0, 0.4666, 0.25], ["Mn", "8f", 0, 0.1573, 0.0527], ["As", "4c", 0, 0.7368, 0.25], ["N", "4a", 0, 0, 0]], "relaxed_in": "r²SCAN", "starting_structure": "a calculated one, made by putting other elements into a structure from the Materials Project or the Crystallography Open Database and relaxing it with the learned potential PET-OMat"}, "values": {"anisotropy_constant_MJ_per_m3": 0.47, "anisotropy_energy_meV_per_magnetic_atom": 0.12, "easy_axis": "a", "hard_axis": "c", "direction_is_clear_of_the_known_error": false, "orbital_moments_μB": {"spins along a": {"Mn": 0.008}, "spins along b": {"Mn": 0.013}}}, "ground_state": {"method": "r²SCAN", "program": "dft", "energy_above_hull_meV_per_atom": 5, "magnetic_order": "antiferromagnetic"}, "notes_on_the_results": {"notes": ["In the calculated order, spins are opposed in all of the Mn–Mn pairs at 2.86 Å and in all at 2.97 Å. The real crystal's pattern can be another.", "Spin–orbit coupling is added to the collinear state by second variation. In r²SCAN the spin moments within atomic spheres are Mn ±3.12 μB. Without spin–orbit coupling, and on a rough k-mesh, the gap is about 0.6 eV.", "The easiest direction comes out as a. Spins along b cost 0.116 meV per magnetic atom more, and along c, the hardest, 0.135. The barrier between the first two is K = 0.47 MJ/m³, to within about 0.01 from the k-points and their smearing. In our tests on insulators semilocal functionals have missed by as much as this K, so which direction is easiest is in some doubt.", "In meV per magnetic atom, the energy along b less that along a is made of +0.074 from spin–orbit coupling in second variation and +0.041 from the dipolar fields between the atoms (without a sample's shape). Half the change in each element's spin–orbit energy is Ca −0.003, Mn +0.063, As +0.005, N +0.008. That splits what two elements cause together equally between them, and would add up to the first part if second order were exact.", "Orbital moments are means over a site's atoms, projected on orthogonalised (Löwdin) atomic orbitals, in second variation, and positive where parallel to the atom's spin.", "The dipolar part is summed over the spin density of the run without spin–orbit coupling. It leaves out each atom's field on itself, taking an atom to be all the points that lie nearest to it. With touching spheres as the atoms, it would be +0.063 meV per magnetic atom, in place of +0.041.", "In its projected form, r²SCAN sees the spin density only along the direction that is being tested, so a tilt of the spins away from that direction has no exchange field. Symmetry lets the spins cant when they lie along some of these directions. The projected form leaves out the energy of that canting, which can exceed the whole anisotropy, and reverse its sign. Second variation in the multicollinear form, which includes canting but can also give an ion a false anisotropy, above all one of spin ½, would make the whole energy along b less that along a +0.103 meV per magnetic atom, in place of +0.116.", "The finest k-mesh has 768 points, with a smearing of 0.05 eV. The directions are compared by their free energies at that smearing. The PAW data and the cutoff, of 561 eV, are the defaults of the DFT code.", "The remaining notes are on the crystal's structure and ground state.", "Without a U, the gap in r²SCAN of a compound with moments on an open d shell can be several times too narrow."]}, "run_times": {"this_property": ["r²SCAN single point (10 atoms, 96 k-points, spin-polarised): 20 s on 4 vCPUs (Intel Xeon).", "NumPy and SciPy, dipolar sum over the spin density: 6 s on 4 vCPUs (Intel Xeon).", "r²SCAN single point with force-theorem magnetic anisotropy, continued from the converged state, 2 runs (10 atoms, 96 k-points, 768-point k-mesh for the non-self-consistent bands, spin-polarised): 2.7 to 3.2 min each on 4 vCPUs (Intel Xeon).", "Together these used 26 vCPU-minutes."]}}